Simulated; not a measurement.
{"material": "amorphous Sn₅₁Zn₁₈In₁₇Ga₁₄ oxide", "nominal_atomic_percent": {"Ga": 5.25, "In": 6.38, "O": 62.48, "Sn": 19.14, "Zn": 6.75}, "how_its_cells_were_made": "The learned potential PET-MAD-S 1.6 cooled 6 melts of about 102 atoms (starting temperature 3400 to 4100 K) at 76 to 89 K/ps, with its pressure corrected to DFT's, to 45% of their starting temperature, and then to 300 K in a few ps. VASP, in r²SCAN+rVV10 without spin, then relaxed each glass's atoms and volume at 0 K. Springs kept the hot anions from pairing. So fast a quench leaves more disorder than a real glass has, and the composition may really crystallise or unmix.", "cell": "Number 5 of 6. One cell's values scatter about the glass's.", "atoms_in_the_cell": {"Ga": 5, "In": 7, "O": 65, "Sn": 20, "Zn": 7}, "structure": {"method": "A learned potential's quench, last relaxed in r²SCAN+rVV10 by our DFT code.", "cubic_cell_side_angstrom": 10.901, "positions_angstrom": {"Ga": [[8.81, 6.05, 2.53], [9.98, 10.11, 5.54], [3.19, 3.34, 1.73], [9.93, 3.57, 0.03], [9.85, 1.31, 8.71]], "In": [[9.65, 9.62, 2.64], [2.03, 3.08, 9.19], [4.64, 9.12, 4.16], [3.13, 5.99, 3.51], [1.34, 0.74, 3.35], [2.21, 8.84, 1.89], [5.37, 4.09, 9.84]], "O": [[4.88, 2.69, 5.22], [4.82, 2.55, 2.3], [3.14, 10.35, 3.08], [9.88, 10.83, 7.33], [7.39, 2.19, 3.68], [1.15, 7.39, 0.72], [8.29, 0.34, 9.4], [9.95, 0.58, 4.01], [8.19, 6.14, 6.91], [6.61, 4.81, 4.92], [0.11, 9.08, 4.13], [2.06, 1.35, 5.15], [2.82, 8.02, 3.98], [8.84, 3.47, 6.48], [2.71, 3.69, 3.67], [4.78, 8.72, 9.12], [2.86, 7.91, 6.66], [8.28, 9.62, 4.66], [6.18, 3.43, 7.95], [7.27, 5.31, 1.92], [3.0, 1.38, 9.95], [2.49, 1.6, 1.72], [0.05, 0.1, 9.82], [0.65, 2.7, 10.77], [5.95, 8.04, 2.75], [0.34, 8.02, 9.02], [8.65, 6.72, 4.27], [0.55, 10.45, 1.73], [8.84, 7.38, 9.49], [0.46, 2.19, 8.02], [3.43, 3.95, 10.76], [2.79, 4.1, 7.58], [5.54, 0.51, 8.58], [1.97, 4.86, 1.72], [0.92, 3.81, 5.47], [0.75, 6.43, 6.68], [5.53, 10.88, 0.43], [0.99, 6.28, 3.84], [1.05, 9.79, 6.25], [2.52, 10.25, 8.32], [4.79, 5.12, 2.68], [5.77, 7.75, 5.44], [10.08, 4.97, 8.5], [9.52, 4.39, 3.46], [3.63, 7.21, 1.58], [5.87, 10.61, 3.19], [9.69, 8.33, 6.45], [4.48, 10.2, 5.97], [8.97, 2.31, 1.13], [7.03, 8.53, 7.65], [3.52, 5.38, 5.55], [7.08, 0.74, 6.39], [8.88, 2.86, 9.49], [7.07, 5.4, 9.46], [3.52, 1.79, 7.19], [2.71, 9.96, 0.17], [9.92, 5.27, 0.75], [0.29, 2.54, 2.78], [8.16, 10.6, 1.41], [6.28, 2.74, 0.11], [9.31, 7.74, 1.7], [6.64, 7.94, 0.24], [4.91, 6.34, 7.82], [4.87, 6.06, 10.58], [1.98, 5.87, 9.32]], "Sn": [[7.79, 7.87, 5.7], [2.73, 6.01, 0.2], [5.73, 6.48, 1.49], [5.86, 3.58, 3.6], [6.51, 9.51, 1.53], [6.29, 7.28, 9.21], [8.11, 4.3, 8.14], [2.75, 0.07, 6.47], [0.72, 4.34, 3.53], [9.26, 2.32, 3.11], [5.54, 1.8, 6.99], [4.12, 10.55, 9.72], [10.22, 7.14, 10.89], [2.78, 6.11, 7.48], [9.97, 6.86, 7.83], [1.22, 7.81, 5.27], [2.9, 3.26, 5.68], [7.52, 1.31, 0.02], [0.54, 9.8, 8.29], [1.45, 0.74, 0.21]], "Zn": [[5.42, 5.79, 6.0], [4.74, 8.53, 7.12], [7.23, 10.42, 7.99], [10.73, 3.68, 6.99], [4.38, 0.7, 2.16], [7.1, 0.36, 4.53], [8.52, 4.93, 5.2]]}}, "density": {"method": "The volume that VASP's r²SCAN+rVV10 gave after the learned potential's quench.", "known_error": "It was 4% from the measured density (root mean square) in 45 oxide glasses and dense films.", "g_per_cm3": 6.44}, "thermal_conductivity": {"method": "Calculated by the harmonic theory of Allen and Feldman, in r²SCAN+rVV10 without spin, by our plane-wave PAW DFT code. That relaxed the cell's atoms again at its volume, to 0.003 eV/Å, and found its force constants by perturbation theory, at 500 eV and Γ. They were interpolated to 4×4×4 wavevectors, with the long-ranged forces of the Born charges. A mode's diffusivity sums its couplings to the others by the heat flux, and we gave that sum's delta function a Gaussian's standard deviation of 1 meV, which is four spacings of the lower half of the modes. The modes have Bose–Einstein statistics, and the structure is frozen at every temperature. Anharmonicity, the long free paths of sound waves, any electrons' heat and a film's interfaces are left out.", "known_error": "It usually reads low, and it failed its check on films. For about 55 bulk oxide glasses at room temperature, it gave a median 0.8 of the measured value, and 0.65 to 1.1 for eight in ten. About a quarter of those were measured as diffusivities, which we multiplied by our own heat capacities. For 19 oxide and nitride films the median was 0.8 too, but that range was 0.5 to 1.6, and it predicted the changes between one laboratory's films no better than assuming none. In–Zn and In–Ga–Zn oxides read 0.45 to 0.75, and no oxide of Hf or Zr could be checked. Other temperatures are nearly unchecked, and the cold values can be much lower still, as Si₃N₄'s was at 100 K.", "at_300_k_w_per_m_k": 0.831, "along_x_y_and_z_at_300_k_w_per_m_k": [0.776, 0.878, 0.839], "by_temperature_w_per_m_k": {"100 K": 0.446, "150 K": 0.599, "200 K": 0.706, "250 K": 0.78, "300 K": 0.831, "400 K": 0.894, "500 K": 0.928, "600 K": 0.948}}, "dielectric_response": {"method": "Perturbation theory in r²SCAN+rVV10 by our DFT code, on a shifted 2×2×2 mesh, with the ions' part from the harmonic modes at Γ. One soft mode can dominate that part in a cell.", "known_error": "These weren't themselves checked against measurements. In 356 oxide cells both constants were a median 2% above those of a method in VASP, whose static constant erred by about 25% against measured oxides. That one was 1.6 to 1.8 times too high for five of nine films with much La or Zr, and only 0.4 to 0.6 of the four highest measured constants, those of Nb₂O₅, SrTa₂O₆, LaLuO₃ and a bismuth borate.", "electronic_dielectric_constant": 4.35, "static_dielectric_constant": 16.9, "mean_born_charges_e": {"Ga": 3.2, "In": 3.35, "O": -2.08, "Sn": 4.05, "Zn": 2.16}}, "run_times": ["r²SCAN+rVV10 relaxation, perturbation theory with a field and Allen–Feldman sums in our DFT code (104 atoms): 706 s on 16 vCPUs (AMD EPYC)."]}